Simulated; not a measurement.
{"formula": "Y2Mn2Co15", "space_group": "R-3m", "property": "Bader charges", "method": {"name": "r²SCAN, with Bader's analysis of the density", "program": "our DFT code", "known_error": "In our tests on over 100 crystals, our DFT code's and VASP's mean charges of an element differed by 0.01 e in the median, and by about 0.3 e at most, in perchlorates, where our DFT code's match a calculation with all the electrons."}, "notes": ["Sites are numbered by element in the order of the structure's list, and are given only where an element's atoms differ by 0.05 e or more.", "A Bader charge is not an oxidation state: in a salt it's usually smaller, and in an alloy it also counts how the atoms share the space.", "Our own script averages the atoms' charges, and gives any maximum of the density on a bond between two like atoms of a non-metal or metalloid to those atoms.", "Electrons between the atoms, as in an electride, count as an atom's unless the density has a maximum there.", "The remaining notes are on the crystal's structure and ground state.", "r²SCAN puts the magnetic metals Cr, Fe and Co too low in energy beside many of their compounds, so one that has been made can seem unstable, most of all where that element is among its competing phases.", "r²SCAN can give a metal moments that are too large, or that the real one lacks, and can choose the wrong order."], "values": {"mean_charges_e": {"Y": 1.69, "Mn": 0.48, "Co": -0.29}, "charges_of_unlike_sites_e": {"Co1": -0.33, "Co2": -0.23, "Co3": -0.32}, "mean_basin_volumes_Å3": {"Y": 14.1, "Mn": 11.4, "Co": 12.9}}, "structure": {"cell": {"a": 8.345, "c": 12.166}, "sites": [["Y", "6c", 0, 0, 0.3497], ["Mn", "6c", 0, 0, 0.1047], ["Co", "9d", 0.5, 0, 0.5], ["Co", "18f", 0.2847, 0, 0], ["Co", "18h", 0.1648, 0.8352, 0.4837]], "relaxed_in": "r²SCAN", "starting_structure": "a calculated one from the Alexandria database"}, "ground_state": {"method": "r²SCAN", "program": "our DFT code", "energy_above_hull_meV_per_atom": 2, "magnetic_order": "ferromagnetic"}, "run_times": {"this_property": ["Our DFT code, r²SCAN single point with Bader charges (19 atoms, 400 k-points, spin-polarised): 96 s on 16 vCPUs (Intel Xeon)."]}}